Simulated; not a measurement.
{"formula": "Ag2SbBS4", "space_group": "Pmn2_1", "property": "surface energy and band edges", "of": {"face": "(1 1 0)", "termination": "Sb, with S at 0.42 Å beneath it as cut"}, "method": {"name": "r²SCAN on a slab, with HSE06 for the band edges that are marked so", "program": "dft", "known_error": "In our tests on ten faces, ionisation energies were on average 0.4 eV off in HSE06 and 0.8 in r²SCAN, and up to 1.1 and 1.7 too low (MgO), and seven faces' affinities 0.3 and 0.4 eV off on average, and up to 0.9 and 1.2; the surface energy is untested."}, "notes": ["The cut breaks 6.3 Ag–S (2.55 to 2.61 Å) and 3.1 Sb–S (2.73 Å) bonds per nm², for the two new faces together.", "The slab is bare and stoichiometric. A learned potential (PET-OMat) chose its cut and starting positions, from which r²SCAN relaxed it, with its middle held. A reconstruction may have been missed.", "The values leave out spin–orbit coupling.", "The remaining notes are on the crystal's structure and ground state.", "r²SCAN puts Cu's and Ag's filled d levels too high, so such a compound's gap is typically 0.6 to 1.1 eV too narrow, and can close."], "structure": {"cell": {"a": 8.461, "b": 6.434, "c": 6.02}, "sites": [["Ag", "4b", 0.2524, 0.1869, 0], ["Sb", "2a", 0, 0.2893, 0.4675], ["B", "2a", 0, 0.6552, 0.9903], ["S", "2a", 0, 0.371, 0.8803], ["S", "2a", 0, 0.6499, 0.3214], ["S", "4b", 0.1871, 0.8003, 0.9076]], "relaxed_in": "r²SCAN", "starting_structure": "a calculated one from the Alexandria database", "slab": {"atoms": 48, "thickness_A": 15.4, "surface_cell": {"a": 6.02, "b": 10.63, "gamma": 90.0}}}, "values": {"surface_energy_J_per_m2": 0.23, "ionisation_energy_eV": 5.27, "electron_affinity_eV": 3.91, "ionisation_energy_hse06_eV": 5.66, "electron_affinity_hse06_eV": 3.75, "gap_at_face_eV": 1.35, "tensile_surface_stress_averaged_over_directions_N_per_m": 0.5, "outer_atoms_move_out_from_slab_middle_A": {"Sb": -0.18}}, "ground_state": {"method": "r²SCAN", "program": "dft", "energy_above_hull_meV_per_atom": 58, "magnetic_order": "none"}, "notes_on_the_results": {"notes": ["Another cut of this face gives 0.23 J/m²."]}, "run_times": {"this_property": ["The learned potential PET-OMat, first guess at the structure, which DFT may not use (16 atoms): 16 s on 4 vCPUs (AMD EPYC).", "The learned potential PET-OMat, screening and relaxations of candidate slabs, 3 runs (at most 128 atoms): from 68 s (1 face) to 9.5 min (12 faces) on 16 vCPUs (AMD EPYC), summing to 12 min.", "r²SCAN relaxation in a fixed cell, 8 runs (cell with vacuum): from 9 s (32 atoms, 6 k-points, 6 steps) to 50 s (48 atoms, 6 k-points, 7 steps) on 16 vCPUs, summing to 4.8 min.", "r²SCAN single point, 10 runs: from 13 s (16 atoms, 48 k-points) to 49 s (32 atoms, 8 k-points, cell with vacuum) on 4 vCPUs (Intel Xeon), summing to 4.9 min.", "r²SCAN single point, 8 runs: from 20 s (48 atoms, 8 k-points, cell with vacuum) to 5.4 min (48 atoms, 81 k-points, cell with vacuum) on 16 vCPUs, summing to 9.4 min.", "r²SCAN single point with band energies, 4 runs (48 atoms, cell with vacuum): from 39 s (8 k-points, bands at 14 k-points) to 83 s (16 k-points, bands at 16 k-points) on 16 vCPUs, summing to 4.3 min.", "r²SCAN single point with band energies, 2 runs (16 atoms, bands at 1 k-point): 12 s (24 k-points) and 17 s (54 k-points) on 4 vCPUs (Intel Xeon).", "HSE06 single point with band energies (16 atoms, 54 k-points, bands at 5 k-points): 36 s on 16 vCPUs (AMD EPYC).", "HSE06 single point, 4 runs (32 atoms, 4 k-points, cell with vacuum): 28 to 96 s each on 16 vCPUs, summing to 3.8 min.", "Together these used 9.6 vCPU-hours.", "These runs were for 5 cuts of its faces together."]}}